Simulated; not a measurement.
{"series": "The ions of PH₃₋ₙ(iPr)ₙ, in the gas", "what_changes": "the number of H ligands that iPr replaces, n", "about": "These values are gathered from the members' own records, and the series may have further members that aren't given here. A pair of members is compared in the methods that have both. The methods disagree on it if two put it in opposite orders, each by more than any stated margin, and it's otherwise too close to tell if one is within that margin. Signs are counted likewise. A percentage is null where the mean size is within the margin. Agreement between methods doesn't show that they're right.", "quantities": [{"quantity": "the vertical ionisation energy, in eV", "methods_and_checks": ["Single points in PySCF, in a triple-zeta basis with diffuse functions (quadruple zeta for CCSD(T)), on ωB97X-D3(BJ) structures, with a shared spin–orbit shift and, unless the value is vertical, zero-point energy. A member may never have been made. The check that follows covers only the members that are marked as within it. On 58 measured vertical ionisation energies of main-group molecules (all closed-shell, and mostly halides, hydrides and organics), ωB97M-V is off by a mean of 0.14 eV (1.3%), which passes the limit of 3% that was set beforehand, as do its trends."], "members": [{"member": "PH3", "note": "It's within the check.", "ωB97M-V": 10.55, "PBE0-D3(BJ)": 10.45, "r²SCAN-D4": 10.41, "B2GP-PLYP-D3(BJ)": 10.44, "CCSD(T)": 10.56}, {"member": "PH2(iPr)", "note": "It's within the check.", "ωB97M-V": 9.34, "PBE0-D3(BJ)": 9.17, "r²SCAN-D4": 9.1, "B2GP-PLYP-D3(BJ)": 9.25, "CCSD(T)": 9.39}, {"member": "P(iPr)3", "note": "It's within the check.", "ωB97M-V": 7.92, "PBE0-D3(BJ)": 7.71, "r²SCAN-D4": 7.65, "B2GP-PLYP-D3(BJ)": 7.82}], "agreement": {"margin": 0.05, "all methods": {"on_each_member's_sign": {"agree": 3, "disagree": 0}, "on_each_pair's_order": {"agree": 3, "disagree": 0}}, "PBE0-D3(BJ) against ωB97M-V": {"on_each_member's_sign": {"agree": 3, "disagree": 0}, "on_each_pair's_order": {"agree": 3, "disagree": 0}, "mean_difference": -0.16, "mean_absolute_difference_as_percent_of_the_mean_size": 1.7, "mean_absolute_difference_in_changes_between_members_as_percent_of_their_mean_size": 4.2}, "r²SCAN-D4 against ωB97M-V": {"on_each_member's_sign": {"agree": 3, "disagree": 0}, "on_each_pair's_order": {"agree": 3, "disagree": 0}, "mean_difference": -0.217, "mean_absolute_difference_as_percent_of_the_mean_size": 2.3, "mean_absolute_difference_in_changes_between_members_as_percent_of_their_mean_size": 4.9}, "B2GP-PLYP-D3(BJ) against ωB97M-V": {"on_each_member's_sign": {"agree": 3, "disagree": 0}, "on_each_pair's_order": {"agree": 3, "disagree": 0}, "mean_difference": -0.1, "mean_absolute_difference_as_percent_of_the_mean_size": 1.1, "mean_absolute_difference_in_changes_between_members_as_percent_of_their_mean_size": 0.8}, "CCSD(T) against ωB97M-V": {"on_each_member's_sign": {"agree": 2, "disagree": 0}, "on_each_pair's_order": {"agree": 1, "disagree": 0}, "mean_difference": 0.03, "mean_absolute_difference_as_percent_of_the_mean_size": 0.3, "mean_absolute_difference_in_changes_between_members_as_percent_of_their_mean_size": 3.3}}}, {"quantity": "the adiabatic ionisation energy, in eV", "methods_and_checks": ["Single points in PySCF, in a triple-zeta basis with diffuse functions (quadruple zeta for CCSD(T)), on ωB97X-D3(BJ) structures, with a shared spin–orbit shift and, unless the value is vertical, zero-point energy. A member may never have been made. Each ion has the lowest form that any start reached. Other isomers weren't searched for, and may lie lower. The check that follows covers only the members that are marked as within it. On 34 measured adiabatic ionisation energies of main-group molecules (mostly small hydrides, halides and alkyls, and none of Ga, In, Sn or Zn), ωB97M-V is off by a mean of 0.16 eV (1.6%), which passes the limit of 3% that was set beforehand, as do its trends."], "members": [{"member": "PH3", "ωB97M-V": 9.85, "PBE0-D3(BJ)": 9.72, "r²SCAN-D4": 9.68, "B2GP-PLYP-D3(BJ)": 9.68, "CCSD(T)": 9.81}, {"member": "PH2(iPr)", "ωB97M-V": 8.7, "PBE0-D3(BJ)": 8.51, "r²SCAN-D4": 8.46, "B2GP-PLYP-D3(BJ)": 8.56, "CCSD(T)": 8.72}, {"member": "P(iPr)3", "ωB97M-V": 7.28, "PBE0-D3(BJ)": 7.03, "r²SCAN-D4": 6.99, "B2GP-PLYP-D3(BJ)": 7.15}], "agreement": {"margin": 0.05, "all methods": {"on_each_member's_sign": {"agree": 3, "disagree": 0}, "on_each_pair's_order": {"agree": 3, "disagree": 0}}, "PBE0-D3(BJ) against ωB97M-V": {"on_each_member's_sign": {"agree": 3, "disagree": 0}, "on_each_pair's_order": {"agree": 3, "disagree": 0}, "mean_difference": -0.19, "mean_absolute_difference_as_percent_of_the_mean_size": 2.2, "mean_absolute_difference_in_changes_between_members_as_percent_of_their_mean_size": 4.7}, "r²SCAN-D4 against ωB97M-V": {"on_each_member's_sign": {"agree": 3, "disagree": 0}, "on_each_pair's_order": {"agree": 3, "disagree": 0}, "mean_difference": -0.233, "mean_absolute_difference_as_percent_of_the_mean_size": 2.7, "mean_absolute_difference_in_changes_between_members_as_percent_of_their_mean_size": 4.7}, "B2GP-PLYP-D3(BJ) against ωB97M-V": {"on_each_member's_sign": {"agree": 3, "disagree": 0}, "on_each_pair's_order": {"agree": 3, "disagree": 0}, "mean_difference": -0.147, "mean_absolute_difference_as_percent_of_the_mean_size": 1.7, "mean_absolute_difference_in_changes_between_members_as_percent_of_their_mean_size": 1.6}, "CCSD(T) against ωB97M-V": {"on_each_member's_sign": {"agree": 2, "disagree": 0}, "on_each_pair's_order": {"agree": 1, "disagree": 0}, "mean_difference": -0.01, "mean_absolute_difference_as_percent_of_the_mean_size": 0.3, "mean_absolute_difference_in_changes_between_members_as_percent_of_their_mean_size": 5.2}}}, {"quantity": "the peak of the total cross section for ionisation by electrons, in Å²", "methods_and_checks": ["The binary-encounter-Bethe (BEB) model, on PySCF's Hartree–Fock orbitals with its threshold moved to DFT's ionisation energy, or on G₀W₀'s levels from ωB97X-D3(BJ). Both have core potentials beyond Ne. On 13 measured peak cross sections of main-group molecules (etchants, CO2 and halides of Si, Ga, Ge and Sn), BEB on Hartree–Fock's levels is off by a mean of 1.54 Å² (20.6%), and it misses the limits that were set beforehand (20% in values, 50% in their differences, and 85% of those with the right sign). On those 13, BEB on G₀W₀'s levels is off by 22.7%, and misses the limits too. On 7 more (alcohols, oxides of nitrogen and C2H2), which are too few to judge, the two are off by 12.5% and 20.6%, or 16.1% and 19.5% with a rough value for SiMe4."], "members": [{"member": "PH3", "BEB on Hartree–Fock's levels": 4.86, "BEB on G₀W₀'s levels": 5.08}, {"member": "PH2(iPr)", "BEB on Hartree–Fock's levels": 12.4, "BEB on G₀W₀'s levels": 13.5}, {"member": "P(iPr)3", "BEB on Hartree–Fock's levels": 27.8, "BEB on G₀W₀'s levels": 31.4}], "agreement": {"BEB on G₀W₀'s levels against BEB on Hartree–Fock's levels": {"on_each_member's_sign": {"agree": 3, "disagree": 0}, "on_each_pair's_order": {"agree": 3, "disagree": 0}, "mean_difference": 1.64, "mean_absolute_difference_as_percent_of_the_mean_size": 10.9, "mean_absolute_difference_in_changes_between_members_as_percent_of_their_mean_size": 14.7}}}, {"quantity": "the mean static electronic polarisability, in Å³", "methods_and_checks": ["ωB97M-V without its VV10 term, in PySCF, with all electrons in x2c-TZVPPall and diffuse functions. The polarisability is the electronic part alone, from the dipole in small static fields. The check that follows covers only the members that are marked as within it. On 16 measured polarisabilities (of hydrides, halides, three metallocenes and OsO4), ωB97M-V is off by a mean of 0.31 Å³ (3.6%), which passes the limit of 6% that was set beforehand, as do its trends."], "members": [{"member": "PH3", "note": "It's within the check.", "ωB97M-V": 4.53}, {"member": "PH2(iPr)", "ωB97M-V": 10.0}, {"member": "P(iPr)3", "ωB97M-V": 20.8}]}]}